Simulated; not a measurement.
{"property": "capture of carriers at a defect's level", "host": "monoclinic HfO₂", "formula": "HfO2", "space_group": "P2_1/c", "defect": "N on a site of O next to Zr on a site of Hf", "symbol": "N_O–Zr_Hf", "level": "(+2/+1)", "lies_on": "site 2 of O's 2 kinds (3 Hf at a mean 2.08 Å in the crystal)", "method": "Every value is calculated by DFT, and not measured, in our plane-wave PAW DFT code. Each is under its method's name: the screened hybrid HSE06; DD-r²SCAN, which is r²SCAN with a share of 1/ε∞ = 0.22 of unscreened exact exchange; the middle-range hybrid HISS; or plain r²SCAN, whose gap is too narrow. The cell has 144 sites, on r²SCAN's lattice, with one mean-value k-point and smooth cutoffs centred on 510 eV (HSE06 and HISS) and 540 eV (DD-r²SCAN and r²SCAN). Each charge's start came from a search of many sites, shapes and spins in r²SCAN and HSE06, on an earlier build. HSE06 relaxed those starts. To find two states that a downhill path joins, one charge's structure is then given the other charge and relaxed. Each method relaxed both states at those spins, and followed each along the line through the minima, with closed shells kept unpolarised. Lower electronic states were searched for at both minima's structures, and not at the other points. The points take a looser SCF tolerance than the default, which moved a test's energy by under 0.2 meV. Where the carrier leaves its orbital on the defect, the difference of the two curves is extended as a straight line. Levels have Kumagai and Oba's correction (Phys. Rev. B 89, 195205), and count from that method's own band edges. The ions beyond the cell are added, as a second vibration that a point charge displaces, to the relaxation energies, Huang–Rhys factors, light, barriers and cross-sections. Cross-sections follow Alkauskas, Yan and Van de Walle (Phys. Rev. B 90, 075202), on each method's anharmonic curves. All take HSE06's electron–phonon coupling with the bands within 26 meV of the edge, uncorrected for the cell's charge, and a point charge's Sommerfeld factor at HSE06's harmonic mean mass. That analysis is by our own code. There is no spin–orbit coupling, dispersion term, vibrational entropy or narrowing of the gap by vibrations.", "lab_check": {"result": "This kind missed most of the marks that were set before it was compared with measurements. Only its levels passed. The figures are HSE06's, mostly for Si, Ge and GaN, and no gate oxide or silicon nitride was checked.", "levels": "Passed in HSE06 and DD-r²SCAN, and missed in the other two. 55 of 57 were found, and missed by 0.13 eV on average (10% of the gap), and by up to 0.67. DD-r²SCAN's missed by 0.13, HISS's by 0.18 and r²SCAN's by 0.28. Differences within a host missed by 0.14 eV, which is 90% of their mean size, though those over 0.2 eV had the right sign in 93% of pairs. The only three in oxides (Ga₂O₃ and ZnO) were all about 0.4 eV too shallow (34 to 71% of their depth). HSE06's gaps of GaN and AlN are 8% too narrow, and the other hybrids' 5 to 16% too wide. Oxides' gaps may be further off.", "relaxation_energies": "Missed. 20 were too large by 0.17 eV on average (53% of the measured mean), as an offset and not a factor, and the other hybrids' were larger still. In GaN about 0.07 eV of that comes from how the measured ones are defined. Changes within a host were good to 28%, and those over 0.1 eV had the right sign in 96% of pairs. Ten phonon energies were 37% too low, largely as they leave out the ions beyond the cell.", "light": "Missed. All 16 energies were too low, by 0.45 eV on average (17%; DD-r²SCAN's missed by 12% and HISS's by 11%) and by up to 1.3 in ZnO, though changes over 0.2 eV within a host all had the right sign. Ten widths in GaN were within 11% on average, but their order was unreliable.", "cross_sections": "Missed badly. 30 of 44 got a value. The 16 that release under three times their relaxation energy were off by a median factor of 10, and by up to 10⁵. The other 14 were off by a median factor of about 6,000, and by up to 10¹⁰ or more, nearly all too low, as were all 7 at attractive centres.", "barriers": "Missed. The cross-sections' own had a value for only 11, which missed by 0.02 eV on average, or as much as their size. Of the 16 classical barriers on the curves, 8 were under 0.1 eV, and the rest were 0.12 to 2.3 eV. So a high barrier or a small cross-section here doesn't show that the real capture is slow."}, "known_error": "A random sample, of 69 levels of 25 defects, was repeated in HSE06 in a cell about twice as large, at one k-point. In gaps over 2 eV the levels moved by 0.3% of the gap on average, the relaxation energies by 1.5% of their mean and the barriers by 5% of theirs. In narrower gaps those were 1.3%, 7% and 27%, the last mostly in a few cases. Cross-sections typically moved under twofold, but at worst by over 10⁵ (in Ge). By the later, fuller set of those repeats, about one in nine distances between the minima, and one in seven Huang–Rhys factors, moved by 10% or more. Searching 26 crossings in all coordinates changed their barriers by about 20% of their mean, and lowered 5 by over 0.1 eV. In a small cell, VASP's HSE06 repeated 172 sums of the two relaxation energies to 0.3% of their mean in the wider gaps, and to 0.5% in the narrower. In one more it ended in another electronic state, and was 55% higher. A barrier that rests on an extended curve is rough. Searching 61 defects again, with three times the random moves, found a lower state at 7 of their 183 stable charges (4%).", "definitions": "Q is the mass-weighted distance along the straight line from the higher charge's minimum (x = 0) to the lower's (x = 1). A charge's relaxation energy is its energy at the other's structure above its own minimum. Its phonon energy is from the cell's curvature along Q about that minimum, and its Huang–Rhys factor counts the phonons in its relaxation. A barrier on the curves is the least classical energy at which the two states meet, with the carrier at its band's edge. Tunnelling or a crossing off the line can make a real activation energy far lower, and a repulsive centre's field adds to it. Marcus's is (released − λ)²/4λ, for the mean relaxation energy λ, where the two are within twofold. A capture is inverted if it releases more than the final charge's relaxation energy. Light's energies are vertical ones, between the level and that band's edge. They're given where they lie in the gap and both charges keep the carrier on the defect, and don't show that it glows. A width is at half height, for a Gaussian. It takes one vibration along the line for all those in the cell, and so is narrower than they would give wherever soft and stiff ones both take part. A cross-section is for direct capture by many phonons alone, into one final structure, and is the coefficient over √(3kT/m), with the density-of-states mass. It leaves out capture through excited or hydrogen-like states, other vibrations, Auger capture and light, so a real one can be far larger. The carrier is taken to be in its band, though many oxides trap holes by themselves. A host's atom between the sites, with an empty site beside it, has sometimes just swung aside by about 1 Å, with its bonds whole. A small v is a vacancy.", "notes_with_values_in_HSE06_unless_they_name_another_method": ["In this host HSE06 traps a hole with no defect, about 0.11 eV from its band's edge. So a defect binds one only by as much as its level is deeper than that.", "Some of these results are doubtful; see the notes after them."], "band_gap_eV": {"HSE06": 5.72, "DD-r²SCAN": 6.58, "HISS": 6.58, "r²SCAN": 4.59}, "level_above_valence_band_eV": {"HSE06": 1.57, "DD-r²SCAN": 2.04, "HISS": 2.13, "r²SCAN": 0.86}, "distance_between_the_minima_u½Å": {"HSE06": 2.5, "DD-r²SCAN": 2.51, "HISS": 2.55, "r²SCAN": 2.4}, "longest_move_of_an_atom_Å": {"HSE06": 0.16, "DD-r²SCAN": 0.18, "HISS": 0.17, "r²SCAN": 0.17}, "part_of_each_relaxation_energy_from_ions_beyond_the_cell_eV": 0.28, "states": [{"charge": 2, "net_spin_μB": 1, "structure_in_HSE06": "One N lies 0.68 Å from a 3-fold site of O, with 1 O at 1.37 Å, 2 Hf at 2.23 to 2.24 Å and 1 Zr at 2.40 Å. One Zr lies on a 7-fold site of Hf, with 6 O at 2.02 to 2.18 Å and 1 N at 2.40 Å. Those two atoms are 2.40 Å apart. Of the host's other atoms, these have drawn apart: Hf–O from 2.14 to 3.17 Å.", "relaxation_energy_eV": {"HSE06": 1.3, "DD-r²SCAN": 1.37, "HISS": 1.46, "r²SCAN": 1.08}, "phonon_energy_meV": {"HSE06": 38, "DD-r²SCAN": 39, "HISS": 39, "r²SCAN": 37}, "Huang_Rhys_factor": {"HSE06": 30.0, "DD-r²SCAN": 32.0, "HISS": 34.0, "r²SCAN": 25.0}}, {"charge": 1, "net_spin_μB": 0, "structure_in_HSE06": "One N lies 0.56 Å from a 3-fold site of O, with 1 O at 1.48 Å, 2 Hf at 2.15 Å and 1 Zr at 2.18 Å. One Zr lies on a 7-fold site of Hf, with 6 O at 2.07 to 2.19 Å and 1 N at 2.18 Å. Those two atoms are 2.18 Å apart. Of the host's other atoms, these have drawn apart: Hf–O from 2.14 to 3.08 Å.", "relaxation_energy_eV": {"HSE06": 1.36, "DD-r²SCAN": 1.4, "HISS": 1.47, "r²SCAN": 1.24}, "phonon_energy_meV": {"HSE06": 39, "DD-r²SCAN": 40, "HISS": 40, "r²SCAN": 38}, "Huang_Rhys_factor": {"HSE06": 31.0, "DD-r²SCAN": 32.0, "HISS": 33.0, "r²SCAN": 29.0}}], "electron_capture": {"reaction": "N_O–Zr_Hf(+2) + e⁻ → N_O–Zr_Hf(+1)", "centre": "attractive", "energy_released_eV": {"HSE06": 4.15, "DD-r²SCAN": 4.54, "HISS": 4.45, "r²SCAN": 3.73}, "Marcus's_barrier_eV": {"HSE06": 1.5, "DD-r²SCAN": 1.79, "HISS": 1.52, "r²SCAN": 1.42}, "emitted_light_eV": {"HSE06": 2.8, "DD-r²SCAN": 3.14, "HISS": 2.98, "r²SCAN": 2.49}, "its_width_at_0_K_eV": {"HSE06": 0.59, "DD-r²SCAN": 0.6, "HISS": 0.61, "r²SCAN": 0.57}, "absorbed_light_that_frees_the_carrier_eV": {"HSE06": 5.46, "DD-r²SCAN": 5.91, "HISS": 5.91}, "doubts_on_the_cross_section": "In HSE06 the capture releases over three times its relaxation energy, where one vibration gives far too little, and other routes usually take over. An attractive centre often captures much faster through its hydrogen-like states.", "direct_multiphonon_cross_section_at_300_K_cm²": {"HSE06": "under 1e-24", "DD-r²SCAN": "under 1e-24", "HISS": "under 1e-24", "r²SCAN": "under 1e-24"}, "in_HSE06": {"coupling_eV_per_u½Å": 0.035, "coupling_taken_at": "N_O–Zr_Hf(+1)", "Sommerfeld_factor_at_300_K": 21.0}}, "hole_capture": {"reaction": "N_O–Zr_Hf(+1) + h⁺ → N_O–Zr_Hf(+2)", "centre": "repulsive", "energy_released_eV": {"HSE06": 1.57, "DD-r²SCAN": 2.04, "HISS": 2.13, "r²SCAN": 0.86}, "barrier_rests_on_an_extended_curve_in": "HSE06", "barrier_on_the_curves_eV": {"HSE06": 0.02, "HISS": 0.09, "r²SCAN": 0.02}, "Marcus's_barrier_eV": {"HSE06": 0.01, "DD-r²SCAN": 0.08, "HISS": 0.07, "r²SCAN": 0.02}, "emitted_light_eV": {"HSE06": 0.26, "DD-r²SCAN": 0.67, "HISS": 0.67}, "absorbed_light_that_frees_the_carrier_eV": {"HSE06": 2.92, "DD-r²SCAN": 3.44, "HISS": 3.6, "r²SCAN": 2.1}, "direct_multiphonon_cross_section_at_300_K_cm²": {"HSE06": 8.9e-18, "DD-r²SCAN": 1.3e-18, "HISS": 1.5e-18, "r²SCAN": 7.6e-18}, "its_range_among_the_hybrids_in_decades": 0.8, "in_HSE06": {"coupling_eV_per_u½Å": 0.02, "coupling_taken_at": "N_O–Zr_Hf(+2)", "Sommerfeld_factor_at_300_K": 0.0014, "coefficient_at_300_K_cm³_per_s": 5.8e-11, "cross_section_cm²": {"150 K": 1.2e-18, "450 K": 2.1e-17}, "its_activation_energy_near_300_K_eV": 0.06}}, "agreement_between_methods": {"the_level_lies": {"in the gap's lower half": "HSE06, DD-r²SCAN, HISS and r²SCAN"}, "the_lower_barrier_on_the_curves_is": {"the hole's": "HSE06, DD-r²SCAN, HISS and r²SCAN"}, "the_electron's_capture_is": {"inverted": "HSE06, DD-r²SCAN, HISS and r²SCAN"}, "the_hole's_capture_is": {"inverted": "HSE06, DD-r²SCAN and HISS", "not inverted": "r²SCAN"}, "range_of_λ_among_the_hybrids_as_percent_of_its_mean": 10}, "atoms_in_HSE06": {"orbital_that_takes_the_carrier": "By Löwdin's projections at x = 0.5 and one k-point, which can make like atoms differ, it has 53% on N1 (mostly p), 11% on O1 (mostly p), 10% on Zr1 (mostly d) and 5% on O7 (mostly p), and 1% on the half of the atoms that is furthest from the defect.", "bonds_and_near_distances_that_change_most_Å_from_+2_to_+1": ["N1–Zr1 2.399 → 2.184", "O1–N1 1.366 → 1.483", "O1–Zr1 2.182 → 2.069", "O9–Hf1 2.150 → 2.239", "Hf2–N1 2.241 → 2.155", "Hf1–N1 2.234 → 2.148"], "columns": "atom | place at x = 0, in Å from the defect's middle | move to x = 1, in Å | moments at x = 0 and 1, in μB | Bader charges likewise", "nearest_atoms": ["Zr1 | -0.61 0.66 -0.80 | 0.05 -0.07 0.04 | 0.07 0.00 | 2.69 2.66", "N1 | 0.61 -0.66 0.80 | -0.10 0.13 -0.01 | 0.57 0.00 | -0.57 -0.98", "O1 | 0.66 -1.09 -0.50 | 0.00 0.02 -0.09 | 0.16 0.00 | -0.87 -0.96", "O2 | -1.19 1.99 -2.20 | 0.01 0.01 0.01 | 0.01 0.00 | -1.38 -1.40", "O3 | 1.20 1.51 -0.47 | 0.03 0.06 -0.04 | 0.03 0.00 | -1.35 -1.36", "O4 | -1.56 2.01 0.44 | -0.01 -0.01 0.02 | 0.01 0.00 | -1.39 -1.40", "O5 | -2.00 -0.62 0.26 | -0.08 -0.02 -0.03 | 0.02 0.00 | -1.40 -1.41", "O6 | -1.42 -0.58 -2.37 | -0.02 -0.01 -0.01 | 0.00 0.00 | -1.41 -1.41", "Hf1 | -1.00 -1.77 1.87 | 0.07 0.03 -0.05 | 0.01 0.00 | 2.75 2.75", "Hf2 | 2.09 0.91 1.40 | -0.07 -0.02 -0.04 | 0.01 0.00 | 2.73 2.73", "O7 | 0.76 -2.83 2.15 | -0.01 -0.06 0.04 | 0.06 0.00 | -1.33 -1.35", "O8 | 3.17 -0.66 0.21 | -0.01 0.00 0.01 | 0.01 0.00 | -1.39 -1.39", "O9 | -2.01 -3.25 3.06 | 0.00 -0.01 0.00 | 0.00 0.00 | -1.40 -1.41"]}, "curves_in_HSE06": {"columns": "x | Q in u½Å | the cell's energy in eV above its own minimum, of N_O–Zr_Hf(+2) | of N_O–Zr_Hf(+1). Brackets mark a point that the curve leaves out, as one charge's electrons are changing their state there or before it, and a dash one that wasn't obtained.", "points": ["-1.55 | -3.88 | 2.594 | 6.443", "-1.14 | -2.85 | 1.399 | 4.640", "-0.75 | -1.87 | 0.601 | 3.160", "-0.36 | -0.91 | 0.142 | 1.962", "0.00 | 0.00 | 0.000 | 1.072", "0.25 | 0.63 | 0.066 | 0.609", "0.50 | 1.25 | 0.263 | 0.274", "0.75 | 1.88 | 0.584 | 0.069", "1.00 | 2.50 | 1.020 | 0.000", "1.36 | 3.40 | (1.779) | 0.145", "2.09 | 5.23 | – | 1.409", "2.46 | 6.17 | – | 2.611"]}, "host_crystal": {"primitive_cell_Å": ["5.1136 0.0000 -0.0068", "0.0000 5.1816 0.0000", "-0.8647 0.0000 5.2237"], "supercell_matrix": [[-1, 2, -1], [1, 2, 1], [2, -1, -1]], "nearest_image_Å": 12.4, "means_over_directions_in_r²SCAN": {"optical_permittivity": 4.55, "static_permittivity": 17.6, "mean_longitudinal_optical_phonon_meV": 83}, "masses_of_one_band_and_valley_in_HSE06": {"electron": {"density_of_states": 1.6, "harmonic_mean": 1.3}, "hole": {"density_of_states": 3.1, "harmonic_mean": 2.7}}}, "notes_on_the_results": {"notes_with_values_in_HSE06_unless_they_name_another_method": ["This N_O–Zr_Hf(+2) lies 0.24 eV above the lowest that was found at that charge, and so is metastable. The level between the two charges' lowest states is at 1.81 eV from the valence band's edge.", "N_O–Zr_Hf(+1) is never the lowest charge (a negative U), by at least 0.07 eV: +2 and -1 are equal at 1.74 eV from the valence band's edge, though their lowest states and its own aren't all on one kind of site."]}, "run_times": ["HSE06 relaxation and search for lower electronic states in our DFT code, 4 runs (144 atoms): 33 to 54 s each on one H100.", "HSE06 in our DFT code: both charges' relaxations, the points of both curves, and the searches for lower electronic states (144 atoms): 269 s on one H100.", "HSE06 relaxation of the perfect supercell, and band edges in the primitive cell, in our DFT code (144 atoms): 19 s on one H200.", "HSE06 electron–phonon couplings with the band edges in our DFT code (144 atoms): 174 s on one H100.", "DD-r²SCAN in our DFT code: both charges' relaxations, the points of both curves, and the searches for lower electronic states (144 atoms): 349 s on one H100.", "DD-r²SCAN relaxation of the perfect supercell, and band edges in the primitive cell, in our DFT code (144 atoms): 17 s on one H200.", "HISS in our DFT code: both charges' relaxations, the points of both curves, and the searches for lower electronic states (144 atoms): 342 s on one H100.", "HISS relaxation of the perfect supercell, and band edges in the primitive cell, in our DFT code (144 atoms): 49 s on one H200.", "r²SCAN in our DFT code: both charges' relaxations, the points of both curves, and the searches for lower electronic states (144 atoms): 1,177 s on 32 vCPUs (Intel Xeon 6975P-C).", "r²SCAN relaxation of the perfect supercell, and band edges in the primitive cell, in our DFT code (144 atoms): 20 s on 32 vCPUs (AMD EPYC)."]}